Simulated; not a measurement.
{"formula": "K2ThGe2O6", "space_group": "C2/m", "property": "refractive index and optical absorption", "method": {"name": "r²SCAN by independent particles, moved to HSE06's gap, without excitons, local fields, phonons or spin–orbit coupling", "program": "dft", "known_error": "In our tests on 54 crystals with direct gaps over 1.2 eV, it missed the refractive index measured below the gap by 3% on average, while Abbe numbers were about a quarter too high, and absorption near the edge was often only half the measured."}, "notes": ["Coordinates of k are in the reciprocal axes of the conventional cell.", "The remaining notes are on the crystal's structure and ground state.", "The gap in r²SCAN is typically 20 to 30% too narrow, by our tests."], "structure": {"cell": {"a": 10.286, "b": 6.067, "c": 7.142, "beta": 122.63}, "sites": [["K", "4i", 0.2074, 0, 0.6838], ["Th", "2a", 0, 0, 0], ["Ge", "4i", 0.4609, 0, 0.3077], ["O", "4i", 0.2585, 0, 0.1291], ["O", "8j", 0.0388, 0.2628, 0.2597]], "relaxed_in": "r²SCAN", "starting_structure": "a calculated one from the Alexandria database"}, "values": {"refractive_index_at_long_wavelengths": 1.79, "electronic_permittivity": 3.21, "refractive_index_at_589_nm": 1.82, "refractive_index_at_589_nm_by_polarisation": {"along b": 1.82, "at 7° from a": 1.82, "nearly perpendicular to the ab plane": 1.83}, "birefringence_at_long_wavelengths": 0.013, "birefringence_at_589_nm": 0.018, "abbe_number": 37, "onset_of_direct_absorption_at_1_per_μm_eV": 5.55, "onset_above_band_gap_eV": 0.25, "onset_of_direct_absorption_at_10_per_μm_eV": 5.73, "direct_absorption_at_589_nm_per_μm": 0, "efficiency_of_an_ideal_solar_cell_0.5_μm_thick_by_direct_absorption_percent": 0.0}, "ground_state": {"method": "r²SCAN", "program": "dft", "energy_above_hull_meV_per_atom": 32, "magnetic_order": "none"}, "notes_on_the_results": {"notes": ["Every transition is moved up by 0.86 eV, which makes the least direct gap 5.53 eV, as in HSE06. The band gap in HSE06 is 5.30 eV, and without phonons nothing is absorbed between the two.", "The transition across r²SCAN's least direct gap, at the zone-boundary point k = (1, 0, −0.5), is allowed: its Kane energy 2|p|²/m is 2.58 eV, as a mean over polarisations.", "Some polarisation reaches 1 per μm at 5.53 eV, and at 5.80 eV all of them do, a spread of 0.28 eV. The first polarisation lies at 15° from c and the last at 14° from a, 87° apart.", "Up to 13 eV, the mean ε₂, smoothed by 0.1 eV, has peaks of 2.6 at 6.1 eV and 4.5 at 9.3 eV.", "The onsets share the error of HSE06's gap. In our tests on crystals other than halides to which it gave 4 to 6 eV, HSE06 missed 14 measured band gaps by 0.4 eV on average, nearly always too narrow, and 28 edges of absorption by as much, either way."]}, "run_times": {"this_property": ["HSE06 single point with band energies (11 atoms, 36 k-points, bands at 3 k-points): 14 s on 16 vCPUs (Intel Xeon).", "r²SCAN single point with independent-particle optics (11 atoms, 96 k-points, 48-point k-mesh for the optics, 98 bands, k·p interpolation between the k-points): 72 s on 4 vCPUs (Intel Xeon).", "r²SCAN single point with independent-particle optics (11 atoms, 96 k-points, 1 k-point for the optics, 36 empty bands): 18 s on 4 vCPUs (Intel Xeon).", "Together these used 9.7 vCPU-minutes."]}}